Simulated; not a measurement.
{"formula": "Ca2Au3Zn4Ga", "space_group": "P-4m2", "property": "Mössbauer parameters", "of": {"nucleus": "197Au"}, "method": {"name": "r²SCAN", "program": "dft", "known_error": "Those of linear gold(I) were 11 to 38% too small, and those of square-planar gold(III) up to 1.9 mm/s off, most of all where the measured one is near zero."}, "notes": ["Spin–orbit coupling is left out, which can move the gradients at and beside Au. In our tests it moved some heavy elements' by next to nothing, and Bi's in Bi₂Se₃ by over half.", "The line was fitted to shifts from −1.47 to +2.45 mm/s, so one outside that range may be further off."], "caution": "Some of these results are doubtful; see the notes after them.", "values": {"sites": {"Au1": {"isomer_shift_mm_per_s": null, "quadrupole_splitting_mm_per_s": 0.1}, "Au2": {"isomer_shift_mm_per_s": null, "quadrupole_splitting_mm_per_s": -1.38, "Vzz_1e21_V_per_m2": -13.0, "asymmetry": 0.07, "Vzz_axis": "along c (towards a neighbouring Zn)"}}}, "structure": {"cell": {"a": 4.192, "c": 11.17}, "sites": [["Ca", "2g", 0, 0.5, 0.2465], ["Au", "1a", 0, 0, 0], ["Au", "2g", 0, 0.5, 0.6394], ["Zn", "1c", 0.5, 0.5, 0.5], ["Zn", "1d", 0, 0, 0.5], ["Zn", "2g", 0, 0.5, 0.865], ["Ga", "1b", 0.5, 0.5, 0]], "relaxed_in": "r²SCAN", "starting_structure": "a calculated one from the Alexandria database"}, "ground_state": {"method": "r²SCAN", "program": "dft", "energy_above_hull_meV_per_atom": 41, "magnetic_order": "none"}, "notes_on_the_results": {"notes": ["The parameters are for atoms at rest. Velocities are for the γ ray of 77.3 keV. The splitting has the sign of eQVzz, for the ground level's tabulated quadrupole moment Q of +547 mb (Stone, IAEA, INDC(NDS)-0833, 2021). A site's number counts its element's sites in the structure's order.", "At Au1 the isomer shift comes out as +3.74 mm/s.", "At Au1, a coarser mesh of k-points changes the quadrupole splitting by 0.04 mm/s.", "So its gradient, in 10²¹ V/m², isn't given as a value: Vzz = +0.94 along c and η = 0.", "At Au2 the isomer shift comes out as +5.52 mm/s.", "At Au2, a coarser mesh of k-points changes the quadrupole splitting by 0.09 mm/s.", "By Löwdin's projections in the DFT code, Au1's d orbitals hold 9.70 electrons, and dxy + dx²−y² − (dxz + dyz)/2 − dz² is −0.02, with z along the axis of Vzz; Au2's d orbitals hold 9.75 electrons, and dxy + dx²−y² − (dxz + dyz)/2 − dz² is +0.01, with z along the axis of Vzz. These counts move charge from anions to cations, so they compare only between sites with like neighbours, and to about 0.03 electron. A positive imbalance makes Vzz more positive, but uneven p orbitals, which aren't counted, often outweigh it.", "The isomer shift is against a source in Pt, from the density at the nucleus by a straight line that is fitted to the measured shifts of 12 sites. It misses those by nearly a fifth of their range, so the shift isn't given as a value."]}, "run_times": {"this_property": ["r²SCAN single point with electric field gradients (10 atoms, 1,960 k-points): 79 s on 4 vCPUs (Intel Xeon).", "r²SCAN single point with electric field gradients on a coarser k-mesh as a check (10 atoms, 968 k-points): 54 s on 4 vCPUs (Intel Xeon).", "r²SCAN single point (10 atoms, 432 k-points): 37 s on 4 vCPUs (AMD EPYC).", "Together these used 11 vCPU-minutes."]}}